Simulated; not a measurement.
{"formula": "K2PtAs2", "space_group": "Cmcm", "property": "spin–orbit splittings at the band edges", "method": {"name": "r²SCAN with spin–orbit coupling", "program": "dft", "known_error": "In our tests on 11 semiconductors with no atom heavier than tellurium, r²SCAN's split-off energies were typically 5% under the measured ones (in Carrier and Wei, arXiv:cond-mat/0403409), while its gaps are usually too narrow, and its spin splittings have had only one test against measurement (Sakano et al., arXiv:1205.3005)."}, "notes": ["The bands, and so the gap, were made self-consistent with spin–orbit coupling, with no atom moved.", "The crystal has an inversion, which with time reversal keeps every level twofold, so no band's spins are split.", "Coordinates of k are in the reciprocal axes of the conventional cell."], "caution": "The crystal's structure or ground state is in some doubt; see the notes after the results.", "values": {"r²SCAN_gap_without_the_coupling_eV": 0.3, "r²SCAN_gap_with_the_coupling_eV": 0.33, "valence_top_at": "near k = (0.28, 0.94, 0)", "conduction_bottom_at": "near k = (0.52, 0, 0.3)", "valence_spin_splitting_meV": 0, "valence_spin_splitting_coefficient_α_eV_Å": 0, "conduction_spin_splitting_meV": 0, "conduction_spin_splitting_coefficient_α_eV_Å": 0}, "structure": {"cell": {"a": 6.339, "b": 14.304, "c": 6.02}, "sites": [["K", "4c", 0, 0.203, 0.25], ["K", "4c", 0, 0.5806, 0.25], ["Pt", "4a", 0, 0, 0], ["As", "8g", 0.1913, 0.888, 0.25]], "relaxed_in": "r²SCAN+rVV10", "starting_structure": "a calculated one from the Materials Project"}, "ground_state": {"method": "r²SCAN+rVV10", "program": "dft", "energy_above_hull_meV_per_atom": 8, "magnetic_order": "none"}, "notes_on_the_results": {"notes": ["Without the coupling, neither edge is a threefold level that lies clear of the other bands, so no split-off energy is given.", "The remaining notes are on the crystal's structure and ground state.", "In r²SCAN+rVV10, a gap as narrow as this crystal's is often half the real one, or less."]}, "run_times": {"this_property": ["r²SCAN single point, 2 runs (10 atoms): 13 s (36 k-points) and 30 s (144 k-points) on 4 vCPUs (AMD EPYC).", "r²SCAN single point with band energies (10 atoms, 96 k-points, bands at 98 k-points): 10 s on 16 vCPUs (AMD EPYC).", "r²SCAN single point with band energies, 3 runs (10 atoms, 96 k-points): from 21 s (bands at 10 k-points) to 30 s (bands at 45 k-points) on 4 vCPUs (AMD EPYC), summing to 79 s.", "r²SCAN+SOC single point with band energies (10 atoms, 75 k-points, with a search for the band edges over many further k-points): 12 s on 16 vCPUs (AMD EPYC).", "Together these used 14 vCPU-minutes."]}}